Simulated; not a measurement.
{"formula": "BiS2", "space_group": "C2/m", "property": "core-level binding energy in X-ray photoemission", "of": {"line": "S 2p3/2"}, "method": {"name": "HSE06 without the valence electrons' spin–orbit coupling, with a core electron taken out of one atom in a supercell of 36 atoms, and the valence electrons relaxed (ΔSCF)", "program": "dft", "known_error": "In our tests without moments, this calculation in HSE06 missed 25 measured lines of B to Ti by 0.45 eV on average, mostly on the low side."}, "notes": ["The hole leaves the supercell charged. The DFT code adds 0.18 eV for its periodic images, with the electrons' permittivity of 9.3 to 13.3 that it gives in r²SCAN.", "Counted from the valence band's top, an energy tells as much of that top as of the atom's charge, and a spectrum that is counted from the Fermi level would lie higher.", "The sites of S are numbered as the structure lists them, and a value without a site is the mean over its atoms.", "The energies are the calculation's own, with no measured line to set their scale. In the supercell, the DFT code's search for a lower state of the electrons was off. Satellites, vibrations and surfaces are left out.", "The remaining notes are on the crystal's structure and ground state.", "Without spin–orbit coupling, the gap in r²SCAN+rVV10 of a compound of Pb, Bi or Po can be far wider than the real one, as it is in PbTe and Bi₂Te₃.", "With spin–orbit coupling a gap in r²SCAN+rVV10 is usually too narrow, so it needn't be nearer the real one than the gap without."], "structure": {"cell": {"a": 15.835, "b": 4.021, "c": 11.404, "beta": 127.47}, "sites": [["Bi", "4i", 0.1053, 0, 0.3844], ["Bi", "4i", 0.203, 0, 0.1047], ["S", "4i", 0.1565, 0, 0.841], ["S", "4i", 0.2866, 0, 0.6509], ["S", "4i", 0.4229, 0, 0.4653], ["S", "4i", 0.4642, 0, 0.052]], "relaxed_in": "r²SCAN+rVV10", "starting_structure": "a calculated one from the Materials Project"}, "values": {"binding_energy_from_the_valence_band_top_eV": 160.66, "binding_energy_from_the_valence_band_top_by_site_eV": {"S1": 160.19, "S2": 160.19, "S3": 161.24, "S4": 161.02}, "counted_from": "the valence band's top"}, "ground_state": {"method": "r²SCAN+rVV10", "program": "dft", "energy_above_hull_meV_per_atom": 11, "magnetic_order": "none"}, "notes_on_the_results": {"notes": ["The same calculation in plain r²SCAN gives a mean of 162.96 eV. Part of that difference is the core's own, and alike in all of the element's crystals.", "The energies include +0.06 eV, by which a finer search of the k-points moves their zero in the ground state's own functional."]}, "run_times": {"this_property": ["HSE06 single point (12 atoms, 36 k-points): 44 s on 16 vCPUs (AMD EPYC).", "r²SCAN DFPT permittivity and Born charges with their ground state (12 atoms, 81 k-points, 576-point k-mesh for the field's response in a reduced basis): 3.5 min on 16 vCPUs (AMD EPYC).", "pydefect, image-charge correction: 2 s on 4 vCPUs (AMD EPYC).", "HSE06 ΔSCF core-level binding energy from a ground state and a spin-polarised core-hole run, 4 runs (36 atoms, 12 k-points): 7.2 to 16 min each on 32 vCPUs (AMD EPYC), summing to 39 min.", "r²SCAN+rVV10 single point (12 atoms, 36 k-points): 9 s on 4 vCPUs (AMD EPYC).", "r²SCAN single point (12 atoms, 36 k-points): 3 s on 4 vCPUs (AMD EPYC).", "r²SCAN ΔSCF core-level binding energy from a ground state and a spin-polarised core-hole run, 4 runs (36 atoms, 12 k-points): 30 to 36 s each on 16 vCPUs (AMD EPYC), summing to 2.2 min.", "Together these used 23 vCPU-hours."]}}